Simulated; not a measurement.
{"step": "AlH3(N(CH3)3)* → AlH3* + N(CH3)3*", "covered_by": "Me-amd*, 4 in the cell, or 2.5 a nm²", "abbreviations": {"Me-amd": "N,N'-dimethylacetamidinate, C4H9N2"}, "face": "RuAl(100)", "about": "Part of a network of reactions for the thermal atomic layer deposition of RuAl on itself. The slab was cut from the crystal at rev-vdW-DF2's lattice (a = 2.993 Å), and is 8.8 Å thick, with its lowest 57% of atoms held and Al outermost. In rev-vdW-DF2 it had the lowest surface energy of 8 endings of 5 low-index faces that aren't polar, each in its smallest cell, at chemical potentials midway between those of the film's equilibria with its two neighbouring solids. In rev-vdW-DF2's tests of this slab with Cl, CO and an adatom, a finer k-mesh than the energies' moved an energy of adsorption by up to 0.02 eV (0.9%), a wider cell (where the site was the same) by 0.02 eV (0.9%), and more held layers by 0.02 eV (1.2%), where the percentages are of those energies' mean size.", "method": "Plane-wave PAW DFT in our DFT code. rev-vdW-DF2 made the structures and vibrations, from starts that learned potentials proposed, and r²SCAN+rVV10, optB88-vdW and RPBE are single points on those structures. optB88-vdW is close kin to rev-vdW-DF2, so their agreement shows little. RPBE has no dispersion, so it binds large fragments too weakly, to the slab and to each other. A star marks what is adsorbed. Energies are electronic, with no zero-point energy unless they say so. PET-MAD ran with D3 dispersion. The slab is Al72Ru54, with its lowest 72 atoms held, in a cell of 1.61 nm² by 30 Å, with a dipole correction. Its k-mesh is 2×2 shifted for structures and 3×3 for energies, which are extrapolated from a Gaussian smearing of 0.2 eV. Each energy had a search for lower electronic states. rev-vdW-DF2's also tested for a magnet, and the other methods have spin only where it found one. In a bond or a structure the slab's atoms are marked (s) and the layer's (l), and z is from the slab's highest atom under the layer alone. Atoms count as bonded within 1.22 times the sum of their covalent radii plus 0.1 Å, and hollows of different stacking aren't told apart. Wavenumbers are with the slab held still, so by the reduced mass the stretch of a bond to one of its atoms is too low, by up to about half where that atom is much the lighter. The layer is held still too, so the stretch of a heavy atom's bond to one of its light atoms can be several times too low. The layer's copies are spectators, and whatever the equation names is added to them. Every structure has that same count, which stay whole on the slab but are arranged anew, and its energy is taken against the layer alone, as its own search arranged it, which needn't be the lowest way. What is added can squeeze the spectators into the rest of a small cell, which can cost more than on a wide face at this coverage. Only a metal atom that is added, bare or in a complex, may bond to spectators, and not if one of its ligands is their like. Any other bond to one counts as another species, and so as another step. Whether such a layer would form, or last at a process's temperature, isn't tested here. Each reactant and product is at its lowest found, in a cell of its own with the whole layer. But AlH3(N(CH3)3)* was sought by landing the free molecule, so a lower form may lie behind a barrier. A path may pass through such a form, and the values still count from the given one.", "the_layer_alone_in_rev-vdW-DF2": {"copies_by_their_bonds": {"N to 1 Al (×2)": 4}}, "search": "The learned potential PET-MAD began 18 scans and 40 guesses with the bonds half made, tried tops in 96 further arrangements of the spectators, and refined the lowest. DFT tried 2 of its lowest paths, and a lower one may exist. Moves between sites, of the spectators too, are taken to be faster than the step.", "known_errors": ["Against 15 barriers of small molecules on Ru, Rh, Ir and NiAl, derived from measurements (three are those of functionals that match molecular beams, one of them RPBE), the mean absolute error was 0.41 eV (46% of the mean size) in rev-vdW-DF2, 0.50 (55%) in r²SCAN+rVV10, 0.35 (39%) in optB88-vdW and 0.16 (18%) in RPBE. On average rev-vdW-DF2 put the 7 from the gas 0.56 eV (77%) too low, the 5 splittings on the surface 0.29 eV (31%) too low and the 3 recombinations 0.28 eV (22%) too high. In rev-vdW-DF2, 29 differences between them of over 0.2 eV (0.87 on average) were 58% off, and 86% had the right sign. So rev-vdW-DF2 missed our pass mark (0.2 eV and 25%, with differences under 50% off and 85% right in sign). RPBE met it. Trends between faces are barely tested. No measured case had a halogen, a precursor or a large ligand, or was on Mo or a silicide.", "In all 26 whole reactions that were checked against tabulated enthalpies (of metal halides, carbonyls and RuO₄), all four methods put the way from the gaseous precursor to the film too far uphill, by a mean 1.6 to 1.9 eV a molecule (47% to 57% of the mean size). Their spread doesn't show this error, and how it's shared among the steps is unknown.", "That check is of clean faces. Among spectators only two values were checked, water's binding among O on Ru and CO's barrier to burning among O on Rh (with 0.44 of a layer, against the measured 0.5), and the mean absolute error was 0.18 eV (20% of the mean size) in rev-vdW-DF2, 0.33 (37%) in r²SCAN+rVV10, 0.18 (21%) in optB88-vdW and 0.27 (30%) in RPBE. These are too few for a pass.", "A lower arrangement may exist. A fragment that is no step's reactant has seldom had such a start.", "Of 161 random states and tops on covered faces, a search twice as long from another seed found one lower by over 0.1 eV for 29 (18%), by 1.12 eV at most, and only a higher one for 25. It found one for 1 of the 2 that had none.", "In 14 random cases with no spin in the narrower cells, VASP's r²SCAN+rVV10 gave the saddles' heights over their two ends within 0.008 eV of this program's on average (1.0% of their mean size), and 0.04 eV at worst."], "outcome": "On the lowest proposed path DFT couldn't converge this step's saddle, so the barrier is only an estimate, which may be too high or too low. The top is no stationary point: DFT relaxed it with its reacting coordinates held where PET-MAD's path was highest, and with springs on any other bond within the adsorbate that was about to part. ", "top_above_the_reactants_eV": {"clean": {"rev-vdW-DF2": 0.75, "r²SCAN+rVV10": 0.89, "optB88-vdW": 0.74, "RPBE": 0.61}}, "top_above_the_free_molecule_eV": {"clean": {"rev-vdW-DF2": -1.35, "r²SCAN+rVV10": -1.44, "optB88-vdW": -1.33, "RPBE": -0.67}}, "in_rev-vdW-DF2": {"apart": {"AlH3(N(CH3)3)*": "Al to 4 Al and 1 Ru; H to 1 Al (×3)"}, "at_the_top": {"bonds_to_the_slab_Å": {"Al1–Al(s)": [2.59, 2.67, 2.67, 2.7], "Al1–Ru(s)": [2.73], "H15–Al(s)": [1.76], "H16–Al(s)": [1.84], "H17–Al(s)": [1.77]}, "own_bonds_Å": {"C2–N6": 1.45, "N6–C7": 1.45, "N6–C11": 1.45, "Al1–H15": 1.83, "Al1–H16": 1.76, "Al1–H17": 1.79}, "bader_charge_e": -1.18, "bader_charges_e": {"Al1": 1.35, "C2": 0.35, "N6": -0.96, "C7": 0.32, "C11": 0.34}, "work_function_eV": {"the_layer_alone": 2.05, "with_it": 2.32}, "wavenumbers_cm-1": "14 35 54 66 74 118 203 258 260 263 269 288 356 415 421 628 685 787 820 911 1028 1034 1035 1038 1080 1082 1087 1159 1253 1256 1260 1268 1284 1381 1385 1420 1423 1424 1429 1440 1449 1454 2761 2770 2789 2949 2953 2956 2996 3004 3006", "to_the_nearest_spectators_Å": ["H17–H(l) 2.13", "H13–H(l) 2.34", "H12–H(l) 2.38"], "structure_Å": "Al1 0.00 0.00 1.40; C2 -0.41 -2.48 5.42; H3 0.66 -2.25 5.54; H4 -0.51 -3.55 5.21; H5 -0.91 -2.27 6.40; N6 -0.96 -1.70 4.33; C7 -0.81 -0.28 4.57; H8 -1.29 0.04 5.53; H9 0.26 -0.01 4.62; H10 -1.28 0.29 3.75; C11 -2.34 -2.06 4.05; H12 -2.68 -1.51 3.15; H13 -2.42 -3.13 3.85; H14 -3.03 -1.81 4.90; H15 -1.81 0.14 1.63; H16 0.06 1.73 1.68; H17 1.78 0.04 1.62; Ru(s) 0.00 0.08 -1.33; Al(s) 0.04 2.25 -0.09; Al(s) 2.21 0.09 -0.10; Al(s) -2.22 0.11 -0.09; Al(s) 0.02 -2.12 -0.10; H(l) 2.37 2.03 2.11; H(l) -0.73 -4.46 2.93; H(l) -4.72 -0.28 3.17"}}, "notes": ["Some of the clean face's values are from a cell of another width."], "doubts": ["The barrier to getting through the layer from the gas has no estimate here, and may be what limits this step."], "run_times": ["a search for a fragment's layers with the learned potential PET-MAD (246 atoms): 6,100 s on 16 vCPUs (AMD EPYC).", "anneals by molecular dynamics, and relaxations with a learned potential, and not DFT (186 atoms): 142 s on one shared H100.", "relaxations with a learned potential, and not DFT (186 atoms): 2 s on one shared H100.", "rev-vdW-DF2 relaxation of a slab in our DFT code, 4 runs (186 atoms): 394 to 580 s each on 16 vCPUs (AMD EPYC).", "rev-vdW-DF2 single point on a slab in our DFT code, with a search for lower electronic states, 2 runs (186 atoms): 68 to 484 s each on 16 vCPUs (AMD EPYC).", "a search for a fragment's poses with the learned potential PET-MAD (143 atoms): 1,242 s on 16 vCPUs (AMD EPYC).", "a search for a step's saddles with the learned potential PET-MAD, 2 runs (143 to 203 atoms): 3,221 to 6,641 s each on 16 vCPUs (AMD EPYC).", "a search for a fragment's poses among spectators with the learned potential PET-MAD (203 atoms): 3,340 s on 16 vCPUs (AMD EPYC).", "rev-vdW-DF2 search for a saddle and its ends in our DFT code, with the learned potential PET-MAD choosing the steps (203 atoms): 4,887 s on 16 vCPUs (AMD EPYC).", "r²SCAN+rVV10 single point on a slab in our DFT code, with a search for lower electronic states (186 atoms): 438 s on 16 vCPUs (AMD EPYC).", "optB88-vdW single point on a slab in our DFT code, with a search for lower electronic states (186 atoms): 164 s on 16 vCPUs (AMD EPYC).", "RPBE single point on a slab in our DFT code, with a search for lower electronic states (186 atoms): 140 s on 16 vCPUs (AMD EPYC).", "rev-vdW-DF2 single point on a slab in our DFT code, with a search for lower electronic states (203 atoms): 536 s on 32 vCPUs (AMD EPYC).", "r²SCAN+rVV10 single point on a slab in our DFT code, with a search for lower electronic states (203 atoms): 151 s on 32 vCPUs (AMD EPYC).", "optB88-vdW single point on a slab in our DFT code, with a search for lower electronic states (203 atoms): 102 s on 32 vCPUs (AMD EPYC).", "RPBE single point on a slab in our DFT code, with a search for lower electronic states (203 atoms): 51 s on 32 vCPUs (AMD EPYC).", "rev-vdW-DF2 force constants of an adsorbate by finite differences in our DFT code, 3 runs (203 atoms): 1,059 to 1,256 s each on 16 vCPUs (AMD EPYC)."]}